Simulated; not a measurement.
{"formula": "Li5Zr3S8", "space_group": "R-3m", "property": "plasma frequency and Fermi velocity", "method": {"name": "r²SCAN", "program": "The DFT code and BoltzTraP2 26.3.1", "known_error": "In our tests on 28 metals, its plasma frequencies missed the measured ones by 13% in the median and were mostly too high, most of all in the magnets Fe and FeSn, at 1.7 and 2.6 times the measured."}, "notes": ["BoltzTraP2 interpolated the bands from 85 irreducible k-points. The sums over the Fermi surface are at 300 K, without spin–orbit coupling. The plasma frequency is Drude's, unscreened. All electrons are taken to have one mean free path λ, which isn't calculated. Correlations that make electrons heavier are left out."], "structure": {"cell": {"a": 7.348, "c": 18.253}, "sites": [["Li", "3a", 0, 0, 0], ["Li", "3b", 0, 0, 0.5], ["Li", "9d", 0.5, 0, 0.5], ["Zr", "9e", 0.5, 0, 0], ["S", "6c", 0, 0, 0.2504], ["S", "18h", 0.164, 0.836, 0.5861]], "relaxed_in": "r²SCAN", "starting_structure": "a calculated one from the Alexandria database"}, "values": {"plasma_frequency_eV": 2.35, "rms_fermi_velocity_1e5_m_per_s": 3.67, "resistivity_times_mean_free_path_1e-16_ohm_m2": 34.3, "lowest_plasma_frequency_eV": 1.67, "highest_plasma_frequency_eV": 2.62, "resistivity_times_mean_free_path_along_best_axis_1e-16_ohm_m2": 28.6, "resistivity_times_mean_free_path_along_worst_axis_1e-16_ohm_m2": 56.4}, "ground_state": {"method": "r²SCAN", "program": "dft", "energy_above_hull_meV_per_atom": 15, "magnetic_order": "none"}, "notes_on_the_results": {"notes": ["The plasma frequency is 2.62 eV in the ab plane and 1.67 along c, with a root mean square of 2.35. On their own k-mesh, these sums have 0.28 states per eV and atom at the Fermi level.", "The resistivity times λ is 28.6 × 10⁻¹⁶ Ω m² in the ab plane and 56.4 along c, with a harmonic mean of 34.3."]}, "run_times": {"this_property": ["r²SCAN single point with band energies, 3 runs (16 atoms, 196 k-points): from 8 s (bands at 40 k-points) to 20 s (bands at 320 k-points) on 16 vCPUs (Intel Xeon), summing to 37 s.", "BoltzTraP2, band interpolation and Boltzmann transport, 2 runs (16 atoms, 3 bands): 2 s (40 irreducible k-points) and 2 s (85 irreducible k-points) on 4 vCPUs (AMD EPYC).", "Together these used 10 vCPU-minutes."]}}